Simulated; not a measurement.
{"material": "amorphous Ti₀.₆P₀.₄O₂.₂ on GaN", "family": "amorphous insulators on GaN and silicon carbide", "design": {"channel": "GaN", "host": "Ti", "guest": "P", "share": 0.4, "nitrogen": 0}, "what": "one periodic stack of amorphous Ti₀.₆P₀.₄O₂.₂ and GaN(0001), with two interfaces", "formula": "Ga120Ti21H18N120O86P14", "method": "Quenched from the melt with the learned potential PET-MAD, and partly relaxed in r²SCAN with the channel's inner planes held. The barriers use this stack's line-up, HSE06 edges for the channel, and dielectric-dependent PBE0 edges for the vibrating glass. The channel is two mirrored halves, whose backs are capped with hydrogen and face each other across a gap.", "check_against_measurements": {"summary": "Barriers for holes were compared with 18 photoemission values from three groups, mostly of simple oxides on GaN. A change of insulator within one group's values was 0.63 eV off, against 1.03 eV for predicting no change, but among the metal oxides alone it was hardly better than predicting no change. Barriers for electrons failed the same check (1.6 eV off, no better than no change), and oxynitrides, the interface's own dipole and the other properties are unchecked.", "properties": {"barrier for holes": {"bar": "missed, with an error in a change of 0.63 eV, where 0.5 was allowed and predicting no change gives 1.03", "least_change_taken_as_resolved": "0.65 eV"}}, "failed": {"barrier for electrons": "an error in a change of 1.63 eV, against a bar of 0.50 and 1.60 for predicting no change"}}, "known_limit": "Against 12 measured cases on GaN and SiC, ten of this method's conduction edges were within about 0.8 eV, as often high as low. MgO's was about 3 eV too low, and that of an oxide of Al and Ti 1.5 eV too high. So a change in the barrier for electrons between insulators was no better than predicting none.", "caveats": ["By our own rule, a cell is partly crystallised if its cations' strongest Bragg peak is over half a perfect crystal's. Glassy ones have 0.15 to 0.4 of it, and some lie between.", "The hybrid's gaps of these glasses can miss those of real films by about 2 eV either way. Silica's is 9.9 eV against a measured 8.9 (Afanas'ev and Stesmans, 2000), and MgO's barriers on GaN are 2.3 eV for holes and 0.1 for electrons, against a measured 1.2 and 2.8 (Supardan and colleagues, 2019)."], "against_photoemission": "This very pair wasn't compared. In the check's TiO₂ on GaN, the insulator's conduction edge over the channel's valence edge is 0.53 eV above one group's measured value, and the barrier for holes is 0.34 eV above one group's measured value. This design may miss by another amount.", "quench_ps": 13.8, "partly_crystallised": false, "strongest_bragg_peak_of_the_cations": 0.269, "barriers_ev": {"electrons": 1.44, "holes": 1.323}, "r2scan_gap_at_one_k_point_ev": 2.286, "largest_force_left_ev_angstrom": 0.102, "structure_from_learned_potential": {"lattice_angstrom": [[9.567, 5.524, 0.0], [-9.567, 5.524, 0.0], [0.0, 0.0, 46.989]], "sites_fractional": [["Ga", 0.9956, 0.4944, 0.597], ["Ga", 0.1645, 0.8325, 0.596], ["Ga", 0.9958, 0.9962, 0.5983], ["Ga", 0.1652, 0.3279, 0.5949], ["Ga", 0.3313, 0.6639, 0.5954], ["Ga", 0.3397, 0.1711, 0.5987], ["Ga", 0.4996, 0.501, 0.5954], ["Ga", 0.6646, 0.8331, 0.5953], ["Ga", 0.5024, 0.0027, 0.5984], ["Ga", 0.6674, 0.3394, 0.5964], ["Ga", 0.8296, 0.6671, 0.5936], ["Ga", 0.8335, 0.1662, 0.5962], ["N", 0.1629, 0.6634, 0.584], ["N", 0.3348, 0.0005, 0.5848], ["N", 0.1669, 0.1593, 0.5843], ["N", 0.33, 0.4972, 0.5827], ["N", 0.4976, 0.8338, 0.5837], ["N", 0.5005, 0.3347, 0.582], ["N", 0.6618, 0.6668, 0.5812], ["N", 0.8332, 0.0005, 0.5828], ["N", 0.6675, 0.1708, 0.5838], ["N", 0.8362, 0.5029, 0.5826], ["N", 0.0002, 0.8343, 0.5827], ["N", 0.9991, 0.3318, 0.5823], ["Ga", 0.1655, 0.6658, 0.5419], ["Ga", 0.3343, 0.0009, 0.5426], ["Ga", 0.1669, 0.1646, 0.5424], ["Ga", 0.3331, 0.4995, 0.5414], ["Ga", 0.5, 0.834, 0.5419], ["Ga", 0.4999, 0.3332, 0.5414], ["Ga", 0.6655, 0.6665, 0.5407], ["Ga", 0.8341, 0.0004, 0.5417], ["Ga", 0.6668, 0.1674, 0.5421], ["Ga", 0.8338, 0.4999, 0.5414], ["Ga", 0.0004, 0.8343, 0.5415], ["Ga", 0.9996, 0.3332, 0.5414], ["N", 0.0, 0.5, 0.5282], ["N", 0.1667, 0.8333, 0.5282], ["N", 0.0, 0.0, 0.5282], ["N", 0.1667, 0.3333, 0.5282], ["N", 0.3333, 0.6667, 0.5282], ["N", 0.3333, 0.1667, 0.5282], ["N", 0.5, 0.5, 0.5282], ["N", 0.6667, 0.8333, 0.5282], ["N", 0.5, 0.0, 0.5282], ["N", 0.6667, 0.3333, 0.5282], ["N", 0.8333, 0.6667, 0.5282], ["N", 0.8333, 0.1667, 0.5282], ["Ga", 0.0, 0.5, 0.4866], ["Ga", 0.1667, 0.8333, 0.4866], ["Ga", 0.0, 0.0, 0.4866], ["Ga", 0.1667, 0.3333, 0.4866], ["Ga", 0.3333, 0.6667, 0.4866], ["Ga", 0.3333, 0.1667, 0.4866], ["Ga", 0.5, 0.5, 0.4866], ["Ga", 0.6667, 0.8333, 0.4866], ["Ga", 0.5, 0.0, 0.4866], ["Ga", 0.6667, 0.3333, 0.4866], ["Ga", 0.8333, 0.6667, 0.4866], ["Ga", 0.8333, 0.1667, 0.4866], ["N", 0.1667, 0.6667, 0.4729], ["N", 0.3333, 1.0, 0.4729], ["N", 0.1667, 0.1667, 0.4729], ["N", 0.3333, 0.5, 0.4729], ["N", 0.5, 0.8333, 0.4729], ["N", 0.5, 0.3333, 0.4729], ["N", 0.6667, 0.6667, 0.4729], ["N", 0.8333, 1.0, 0.4729], ["N", 0.6667, 0.1667, 0.4729], ["N", 0.8333, 0.5, 0.4729], ["N", 0.0, 0.8333, 0.4729], ["N", 1.0, 0.3333, 0.4729], ["Ga", 0.1667, 0.6667, 0.4313], ["Ga", 0.3333, 1.0, 0.4313], ["Ga", 0.1667, 0.1667, 0.4313], ["Ga", 0.3333, 0.5, 0.4313], ["Ga", 0.5, 0.8333, 0.4313], ["Ga", 0.5, 0.3333, 0.4313], ["Ga", 0.6667, 0.6667, 0.4313], ["Ga", 0.8333, 1.0, 0.4313], ["Ga", 0.6667, 0.1667, 0.4313], ["Ga", 0.8333, 0.5, 0.4313], ["Ga", 0.0, 0.8333, 0.4313], ["Ga", 1.0, 0.3333, 0.4313], ["N", 0.0, 0.5, 0.4177], ["N", 0.1667, 0.8333, 0.4177], ["N", 0.0, 0.0, 0.4177], ["N", 0.1667, 0.3333, 0.4177], ["N", 0.3333, 0.6667, 0.4177], ["N", 0.3333, 0.1667, 0.4177], ["N", 0.5, 0.5, 0.4177], ["N", 0.6667, 0.8333, 0.4177], ["N", 0.5, 0.0, 0.4177], ["N", 0.6667, 0.3333, 0.4177], ["N", 0.8333, 0.6667, 0.4177], ["N", 0.8333, 0.1667, 0.4177], ["Ga", 0.0, 0.5, 0.376], ["Ga", 0.1667, 0.8333, 0.376], ["Ga", 0.0, 0.0, 0.376], ["Ga", 0.1667, 0.3333, 0.376], ["Ga", 0.3333, 0.6667, 0.376], ["Ga", 0.3333, 0.1667, 0.376], ["Ga", 0.5, 0.5, 0.376], ["Ga", 0.6667, 0.8333, 0.376], ["Ga", 0.5, 0.0, 0.376], ["Ga", 0.6667, 0.3333, 0.376], ["Ga", 0.8333, 0.6667, 0.376], ["Ga", 0.8333, 0.1667, 0.376], ["N", 0.1667, 0.6667, 0.3624], ["N", 0.3333, 1.0, 0.3624], ["N", 0.1667, 0.1667, 0.3624], ["N", 0.3333, 0.5, 0.3624], ["N", 0.5, 0.8333, 0.3624], ["N", 0.5, 0.3333, 0.3624], ["N", 0.6667, 0.6667, 0.3624], ["N", 0.8333, 1.0, 0.3624], ["N", 0.6667, 0.1667, 0.3624], ["N", 0.8333, 0.5, 0.3624], ["N", 0.0, 0.8333, 0.3624], ["N", 1.0, 0.3333, 0.3624], ["H", 0.3333, 1.0, 0.3407], ["H", 0.1667, 0.1667, 0.3407], ["H", 0.3333, 0.5, 0.3407], ["H", 0.5, 0.8333, 0.3407], ["H", 0.6667, 0.6667, 0.3407], ["H", 0.6667, 0.1667, 0.3407], ["H", 0.8333, 0.5, 0.3407], ["H", 0.0, 0.8333, 0.3407], ["H", 1.0, 0.3333, 0.3407], ["Ga", 0.0023, 0.501, 0.9999], ["Ga", 0.1679, 0.8318, 0.0007], ["Ga", 0.0018, 0.0023, 0.0008], ["Ga", 0.1756, 0.3338, 0.0006], ["Ga", 0.3315, 0.6675, 0.0019], ["Ga", 0.3332, 0.1654, 0.0008], ["Ga", 0.4997, 0.5067, 0.0009], ["Ga", 0.6641, 0.8327, 0.0015], ["Ga", 0.4999, 0.9988, 0.0], ["Ga", 0.6631, 0.3298, 0.999], ["Ga", 0.8317, 0.6704, 0.9978], ["Ga", 0.8351, 0.1617, 0.9984], ["N", 0.1639, 0.6652, 0.0156], ["N", 0.3333, 0.9977, 0.0144], ["N", 0.1687, 0.1656, 0.0147], ["N", 0.333, 0.503, 0.0151], ["N", 0.4984, 0.8341, 0.0142], ["N", 0.4998, 0.3372, 0.013], ["N", 0.6672, 0.6673, 0.0144], ["N", 0.8334, 0.9981, 0.0141], ["N", 0.6711, 0.1665, 0.0129], ["N", 0.8315, 0.5001, 0.011], ["N", 0.0003, 0.8337, 0.0126], ["N", 0.0029, 0.3314, 0.0115], ["Ga", 0.1663, 0.6666, 0.056], ["Ga", 0.3333, 0.9993, 0.0554], ["Ga", 0.1672, 0.1664, 0.0557], ["Ga", 0.3333, 0.5004, 0.0559], ["Ga", 0.4997, 0.8338, 0.0555], ["Ga", 0.5001, 0.334, 0.0549], ["Ga", 0.6671, 0.6666, 0.0554], ["Ga", 0.8335, 0.0002, 0.0553], ["Ga", 0.6677, 0.1666, 0.0547], ["Ga", 0.8329, 0.5003, 0.0541], ["Ga", 1.0, 0.8332, 0.0547], ["Ga", 0.0004, 0.3329, 0.0544], ["N", 0.0, 0.5, 0.0689], ["N", 0.1667, 0.8333, 0.0689], ["N", 0.0, 0.0, 0.0689], ["N", 0.1667, 0.3333, 0.0689], ["N", 0.3333, 0.6667, 0.0689], ["N", 0.3333, 0.1667, 0.0689], ["N", 0.5, 0.5, 0.0689], ["N", 0.6667, 0.8333, 0.0689], ["N", 0.5, 0.0, 0.0689], ["N", 0.6667, 0.3333, 0.0689], ["N", 0.8333, 0.6667, 0.0689], ["N", 0.8333, 0.1667, 0.0689], ["Ga", 0.0, 0.5, 0.1105], ["Ga", 0.1667, 0.8333, 0.1105], ["Ga", 0.0, 0.0, 0.1105], ["Ga", 0.1667, 0.3333, 0.1105], ["Ga", 0.3333, 0.6667, 0.1105], ["Ga", 0.3333, 0.1667, 0.1105], ["Ga", 0.5, 0.5, 0.1105], ["Ga", 0.6667, 0.8333, 0.1105], ["Ga", 0.5, 0.0, 0.1105], ["Ga", 0.6667, 0.3333, 0.1105], ["Ga", 0.8333, 0.6667, 0.1105], ["Ga", 0.8333, 0.1667, 0.1105], ["N", 0.1667, 0.6667, 0.1242], ["N", 0.3333, 1.0, 0.1242], ["N", 0.1667, 0.1667, 0.1242], ["N", 0.3333, 0.5, 0.1242], ["N", 0.5, 0.8333, 0.1242], ["N", 0.5, 0.3333, 0.1242], ["N", 0.6667, 0.6667, 0.1242], ["N", 0.8333, 1.0, 0.1242], ["N", 0.6667, 0.1667, 0.1242], ["N", 0.8333, 0.5, 0.1242], ["N", 0.0, 0.8333, 0.1242], ["N", 1.0, 0.3333, 0.1242], ["Ga", 0.1667, 0.6667, 0.1658], ["Ga", 0.3333, 1.0, 0.1658], ["Ga", 0.1667, 0.1667, 0.1658], ["Ga", 0.3333, 0.5, 0.1658], ["Ga", 0.5, 0.8333, 0.1658], ["Ga", 0.5, 0.3333, 0.1658], ["Ga", 0.6667, 0.6667, 0.1658], ["Ga", 0.8333, 1.0, 0.1658], ["Ga", 0.6667, 0.1667, 0.1658], ["Ga", 0.8333, 0.5, 0.1658], ["Ga", 0.0, 0.8333, 0.1658], ["Ga", 1.0, 0.3333, 0.1658], ["N", 0.0, 0.5, 0.1794], ["N", 0.1667, 0.8333, 0.1794], ["N", 0.0, 0.0, 0.1794], ["N", 0.1667, 0.3333, 0.1794], ["N", 0.3333, 0.6667, 0.1794], ["N", 0.3333, 0.1667, 0.1794], ["N", 0.5, 0.5, 0.1794], ["N", 0.6667, 0.8333, 0.1794], ["N", 0.5, 0.0, 0.1794], ["N", 0.6667, 0.3333, 0.1794], ["N", 0.8333, 0.6667, 0.1794], ["N", 0.8333, 0.1667, 0.1794], ["Ga", 0.0, 0.5, 0.2211], ["Ga", 0.1667, 0.8333, 0.2211], ["Ga", 0.0, 0.0, 0.2211], ["Ga", 0.1667, 0.3333, 0.2211], ["Ga", 0.3333, 0.6667, 0.2211], ["Ga", 0.3333, 0.1667, 0.2211], ["Ga", 0.5, 0.5, 0.2211], ["Ga", 0.6667, 0.8333, 0.2211], ["Ga", 0.5, 0.0, 0.2211], ["Ga", 0.6667, 0.3333, 0.2211], ["Ga", 0.8333, 0.6667, 0.2211], ["Ga", 0.8333, 0.1667, 0.2211], ["N", 0.1667, 0.6667, 0.2347], ["N", 0.3333, 1.0, 0.2347], ["N", 0.1667, 0.1667, 0.2347], ["N", 0.3333, 0.5, 0.2347], ["N", 0.5, 0.8333, 0.2347], ["N", 0.5, 0.3333, 0.2347], ["N", 0.6667, 0.6667, 0.2347], ["N", 0.8333, 1.0, 0.2347], ["N", 0.6667, 0.1667, 0.2347], ["N", 0.8333, 0.5, 0.2347], ["N", 0.0, 0.8333, 0.2347], ["N", 1.0, 0.3333, 0.2347], ["H", 0.3333, 1.0, 0.2564], ["H", 0.1667, 0.1667, 0.2564], ["H", 0.3333, 0.5, 0.2564], ["H", 0.5, 0.8333, 0.2564], ["H", 0.6667, 0.6667, 0.2564], ["H", 0.6667, 0.1667, 0.2564], ["H", 0.8333, 0.5, 0.2564], ["H", 0.0, 0.8333, 0.2564], ["H", 1.0, 0.3333, 0.2564], ["Ti", 0.8146, 0.4513, 0.6651], ["O", 0.9155, 0.0606, 0.7356], ["O", 0.939, 0.2348, 0.689], ["O", 0.0891, 0.5543, 0.7727], ["Ti", 0.6847, 0.0971, 0.6606], ["O", 0.0927, 0.0764, 0.8114], ["O", 0.8026, 0.2373, 0.732], ["O", 0.1804, 0.6705, 0.9192], ["O", 0.4749, 0.4632, 0.8769], ["O", 0.8472, 0.8156, 0.7272], ["O", 0.622, 0.2844, 0.9608], ["P", 0.4423, 0.4231, 0.7193], ["O", 0.5859, 0.8517, 0.7406], ["O", 0.4221, 0.1401, 0.7996], ["Ti", 0.7448, 0.0462, 0.7429], ["O", 0.4891, 0.2225, 0.8565], ["P", 0.9557, 0.9488, 0.7423], ["O", 0.6395, 0.9923, 0.6946], ["Ti", 0.7442, 0.6493, 0.7085], ["O", 0.5005, 0.021, 0.9606], ["O", 0.394, 0.2146, 0.6361], ["O", 0.9384, 0.911, 0.7734], ["O", 0.3206, 0.3248, 0.8268], ["P", 0.3551, 0.9861, 0.79], ["O", 0.4403, 0.6764, 0.879], ["P", 0.4895, 0.1485, 0.9506], ["O", 0.3698, 0.6647, 0.7707], ["O", 0.7853, 0.7831, 0.677], ["O", 0.2134, 0.7123, 0.6735], ["O", 0.4534, 0.3732, 0.9316], ["Ti", 0.5084, 0.3734, 0.6546], ["O", 0.6868, 0.8363, 0.6346], ["P", 0.6517, 0.3334, 0.8582], ["O", 0.151, 0.8872, 0.6863], ["O", 0.8088, 0.7012, 0.9599], ["Ti", 0.2125, 0.4843, 0.7609], ["O", 0.9663, 0.4457, 0.6362], ["O", 0.841, 0.1632, 0.636], ["O", 0.025, 0.1957, 0.9205], ["Ti", 0.1925, 0.893, 0.7276], ["O", 0.9477, 0.946, 0.6371], ["O", 0.3258, 0.4254, 0.7351], ["O", 0.9663, 0.2791, 0.8145], ["Ti", 0.1527, 0.2897, 0.8915], ["O", 0.413, 0.6867, 0.6848], ["O", 0.8519, 0.1373, 0.9592], ["Ti", 0.4642, 0.3081, 0.8193], ["O", 0.0376, 0.5303, 0.961], ["O", 0.8037, 0.4102, 0.7823], ["O", 0.1238, 0.2848, 0.6326], ["Ti", 0.1214, 0.2463, 0.8211], ["O", 0.15, 0.4495, 0.8771], ["P", 0.1698, 0.6671, 0.9515], ["O", 0.6464, 0.831, 0.9629], ["O", 0.7264, 0.0217, 0.7778], ["Ti", 0.6533, 0.4068, 0.7617], ["O", 0.6829, 0.4013, 0.6336], ["Ti", 0.1119, 0.7351, 0.8328], ["O", 0.0235, 0.0491, 0.9625], ["P", 0.6559, 0.781, 0.8236], ["O", 0.2157, 0.7179, 0.8613], ["O", 0.4696, 0.9559, 0.7806], ["O", 0.8022, 0.6873, 0.6311], ["O", 0.844, 0.9488, 0.9248], ["Ti", 0.7201, 0.7663, 0.939], ["O", 0.0676, 0.3892, 0.7309], ["Ti", 0.9655, 0.6069, 0.7676], ["O", 0.1005, 0.0016, 0.7299], ["O", 0.6283, 0.7178, 0.7936], ["O", 0.6575, 0.4318, 0.834], ["O", 0.0623, 0.7263, 0.7362], ["Ti", 0.2521, 0.623, 0.8874], ["O", 0.5086, 0.3415, 0.7329], ["P", 0.367, 0.4346, 0.9445], ["O", 0.1906, 0.3717, 0.7873], ["O", 0.3022, 0.6706, 0.9632], ["O", 0.7825, 0.5628, 0.7426], ["O", 0.9905, 0.5413, 0.8307], ["O", 0.9204, 0.4452, 0.6987], ["O", 0.1852, 0.4753, 0.6719], ["O", 0.6474, 0.6845, 0.9019], ["P", 0.9348, 0.3292, 0.7138], ["O", 0.6973, 0.5008, 0.6827], ["P", 0.8076, 0.8144, 0.6455], ["O", 0.9658, 0.655, 0.6664], ["P", 0.9345, 0.0825, 0.9423], ["O", 0.8133, 0.8785, 0.8278], ["O", 0.6702, 0.3859, 0.8883], ["Ti", 0.9759, 0.8921, 0.8125], ["O", 0.3554, 0.1385, 0.9631], ["O", 0.2695, 0.8831, 0.8133], ["O", 0.5481, 0.4229, 0.7868], ["O", 0.2533, 0.3315, 0.965], ["P", 0.1147, 0.7729, 0.6648], ["P", 0.5404, 0.6188, 0.8781], ["O", 0.5423, 0.0163, 0.6366], ["O", 0.9977, 0.7328, 0.7954], ["Ti", 0.0191, 0.3238, 0.6537], ["Ti", 0.8777, 0.3715, 0.8181], ["O", 0.0752, 0.2081, 0.8587], ["O", 0.5634, 0.847, 0.8239], ["O", 0.33, 0.6557, 0.6345], ["O", 0.2644, 0.969, 0.764], ["O", 0.1601, 0.8336, 0.6351], ["O", 0.7458, 0.2757, 0.8481], ["O", 0.564, 0.5829, 0.7179], ["O", 0.4067, 0.3697, 0.6886], ["O", 0.0343, 0.834, 0.8443], ["O", 0.2974, 0.4692, 0.9204], ["O", 0.2738, 0.2201, 0.8922], ["Ti", 0.4554, 0.2891, 0.8977], ["Ti", 0.5257, 0.8169, 0.7811], ["O", 0.7034, 0.2584, 0.6717], ["O", 0.1615, 0.7954, 0.9618], ["O", 0.3604, 0.8905, 0.7178], ["O", 0.4821, 0.5559, 0.9626], ["Ti", 0.4852, 0.8442, 0.7091], ["P", 0.2855, 0.6258, 0.6652], ["O", 0.4905, 0.4958, 0.6342], ["O", 0.4771, 0.1502, 0.9182], ["O", 0.6171, 0.6691, 0.8479]]}, "structure_after_r2scan": {"lattice_angstrom": [[9.567, 5.524, 0.0], [-9.567, 5.524, 0.0], [0.0, 0.0, 46.989]], "sites_fractional": [["Ga", 0.9943, 0.4941, 0.5977], ["Ga", 0.1612, 0.829, 0.5976], ["Ga", 0.995, 0.9958, 0.5985], ["Ga", 0.1633, 0.3264, 0.5951], ["Ga", 0.3304, 0.6638, 0.5964], ["Ga", 0.338, 0.1701, 0.5994], ["Ga", 0.499, 0.5001, 0.5958], ["Ga", 0.664, 0.832, 0.5953], ["Ga", 0.5005, 0.0007, 0.5982], ["Ga", 0.6658, 0.3372, 0.5964], ["Ga", 0.8293, 0.6665, 0.5942], ["Ga", 0.8323, 0.1653, 0.5961], ["N", 0.1623, 0.6627, 0.5843], ["N", 0.331, 0.9976, 0.5857], ["N", 0.166, 0.1587, 0.5843], ["N", 0.3291, 0.497, 0.5834], ["N", 0.4968, 0.8321, 0.5838], ["N", 0.4992, 0.3336, 0.5823], ["N", 0.6619, 0.6659, 0.5815], ["N", 0.8326, 0.9998, 0.5829], ["N", 0.666, 0.1688, 0.5838], ["N", 0.8347, 0.502, 0.583], ["N", 0.9997, 0.8337, 0.5831], ["N", 0.9979, 0.3319, 0.5825], ["Ga", 0.1655, 0.6659, 0.5423], ["Ga", 0.3331, 0.0002, 0.543], ["Ga", 0.1668, 0.1645, 0.5424], ["Ga", 0.333, 0.4997, 0.5417], ["Ga", 0.4998, 0.8336, 0.542], ["Ga", 0.4997, 0.3331, 0.5416], ["Ga", 0.6657, 0.6663, 0.5409], ["Ga", 0.834, 0.0003, 0.5417], ["Ga", 0.6666, 0.1672, 0.5421], ["Ga", 0.8338, 0.5001, 0.5416], ["Ga", 0.0005, 0.8342, 0.5418], ["Ga", 0.9995, 0.3334, 0.5415], ["N", 0.0, 0.5, 0.5282], ["N", 0.1667, 0.8333, 0.5282], ["N", 0.0, 0.0, 0.5282], ["N", 0.1667, 0.3333, 0.5282], ["N", 0.3333, 0.6667, 0.5282], ["N", 0.3333, 0.1667, 0.5282], ["N", 0.5, 0.5, 0.5282], ["N", 0.6667, 0.8333, 0.5282], ["N", 0.5, 0.0, 0.5282], ["N", 0.6667, 0.3333, 0.5282], ["N", 0.8333, 0.6667, 0.5282], ["N", 0.8333, 0.1667, 0.5282], ["Ga", 0.0, 0.5, 0.4866], ["Ga", 0.1667, 0.8333, 0.4866], ["Ga", 0.0, 0.0, 0.4866], ["Ga", 0.1667, 0.3333, 0.4866], ["Ga", 0.3333, 0.6667, 0.4866], ["Ga", 0.3333, 0.1667, 0.4866], ["Ga", 0.5, 0.5, 0.4866], ["Ga", 0.6667, 0.8333, 0.4866], ["Ga", 0.5, 0.0, 0.4866], ["Ga", 0.6667, 0.3333, 0.4866], ["Ga", 0.8333, 0.6667, 0.4866], ["Ga", 0.8333, 0.1667, 0.4866], ["N", 0.1667, 0.6667, 0.4729], ["N", 0.3333, 1.0, 0.4729], ["N", 0.1667, 0.1667, 0.4729], ["N", 0.3333, 0.5, 0.4729], ["N", 0.5, 0.8333, 0.4729], ["N", 0.5, 0.3333, 0.4729], ["N", 0.6667, 0.6667, 0.4729], ["N", 0.8333, 1.0, 0.4729], ["N", 0.6667, 0.1667, 0.4729], ["N", 0.8333, 0.5, 0.4729], ["N", 0.0, 0.8333, 0.4729], ["N", 1.0, 0.3333, 0.4729], ["Ga", 0.1667, 0.6667, 0.4313], ["Ga", 0.3333, 1.0, 0.4313], ["Ga", 0.1667, 0.1667, 0.4313], ["Ga", 0.3333, 0.5, 0.4313], ["Ga", 0.5, 0.8333, 0.4313], ["Ga", 0.5, 0.3333, 0.4313], ["Ga", 0.6667, 0.6667, 0.4313], ["Ga", 0.8333, 1.0, 0.4313], ["Ga", 0.6667, 0.1667, 0.4313], ["Ga", 0.8333, 0.5, 0.4313], ["Ga", 0.0, 0.8333, 0.4313], ["Ga", 1.0, 0.3333, 0.4313], ["N", 0.0, 0.5, 0.4177], ["N", 0.1667, 0.8333, 0.4177], ["N", 0.0, 0.0, 0.4177], ["N", 0.1667, 0.3333, 0.4177], ["N", 0.3333, 0.6667, 0.4177], ["N", 0.3333, 0.1667, 0.4177], ["N", 0.5, 0.5, 0.4177], ["N", 0.6667, 0.8333, 0.4177], ["N", 0.5, 0.0, 0.4177], ["N", 0.6667, 0.3333, 0.4177], ["N", 0.8333, 0.6667, 0.4177], ["N", 0.8333, 0.1667, 0.4177], ["Ga", 0.0, 0.5, 0.376], ["Ga", 0.1667, 0.8333, 0.376], ["Ga", 0.0, 0.0, 0.376], ["Ga", 0.1667, 0.3333, 0.376], ["Ga", 0.3333, 0.6667, 0.376], ["Ga", 0.3333, 0.1667, 0.376], ["Ga", 0.5, 0.5, 0.376], ["Ga", 0.6667, 0.8333, 0.376], ["Ga", 0.5, 0.0, 0.376], ["Ga", 0.6667, 0.3333, 0.376], ["Ga", 0.8333, 0.6667, 0.376], ["Ga", 0.8333, 0.1667, 0.376], ["N", 0.1667, 0.6667, 0.3624], ["N", 0.3333, 1.0, 0.3624], ["N", 0.1667, 0.1667, 0.3624], ["N", 0.3333, 0.5, 0.3624], ["N", 0.5, 0.8333, 0.3624], ["N", 0.5, 0.3333, 0.3624], ["N", 0.6667, 0.6667, 0.3624], ["N", 0.8333, 1.0, 0.3624], ["N", 0.6667, 0.1667, 0.3624], ["N", 0.8333, 0.5, 0.3624], ["N", 0.0, 0.8333, 0.3624], ["N", 1.0, 0.3333, 0.3624], ["H", 0.3333, 1.0, 0.3407], ["H", 0.1667, 0.1667, 0.3407], ["H", 0.3333, 0.5, 0.3407], ["H", 0.5, 0.8333, 0.3407], ["H", 0.6667, 0.6667, 0.3407], ["H", 0.6667, 0.1667, 0.3407], ["H", 0.8333, 0.5, 0.3407], ["H", 0.0, 0.8333, 0.3407], ["H", 1.0, 0.3333, 0.3407], ["Ga", 0.0039, 0.5025, 0.9998], ["Ga", 0.169, 0.8334, 0.0008], ["Ga", 0.003, 0.0044, 0.0009], ["Ga", 0.178, 0.3349, 0.0005], ["Ga", 0.3324, 0.6687, 0.002], ["Ga", 0.3346, 0.167, 0.0006], ["Ga", 0.5008, 0.5079, 0.0013], ["Ga", 0.6651, 0.8337, 0.0015], ["Ga", 0.5012, 0.0001, 0.0], ["Ga", 0.6646, 0.3309, 0.9993], ["Ga", 0.833, 0.6725, 0.998], ["Ga", 0.8363, 0.1634, 0.9985], ["N", 0.1649, 0.6667, 0.0157], ["N", 0.3347, 0.9992, 0.0144], ["N", 0.1704, 0.1668, 0.0148], ["N", 0.3342, 0.5045, 0.0153], ["N", 0.4994, 0.8353, 0.0142], ["N", 0.5013, 0.3384, 0.0132], ["N", 0.6686, 0.6689, 0.0145], ["N", 0.8344, 0.9997, 0.0142], ["N", 0.6723, 0.1674, 0.0131], ["N", 0.8331, 0.5016, 0.0111], ["N", 0.0019, 0.8358, 0.0127], ["N", 0.0048, 0.333, 0.0115], ["Ga", 0.1664, 0.6668, 0.056], ["Ga", 0.3334, 0.9995, 0.0554], ["Ga", 0.1675, 0.1666, 0.0557], ["Ga", 0.3333, 0.5006, 0.056], ["Ga", 0.4998, 0.834, 0.0555], ["Ga", 0.5001, 0.3341, 0.0549], ["Ga", 0.6672, 0.6669, 0.0555], ["Ga", 0.8335, 0.0003, 0.0553], ["Ga", 0.6677, 0.1665, 0.0547], ["Ga", 0.8331, 0.5006, 0.0541], ["Ga", 0.0002, 0.8335, 0.0547], ["Ga", 0.0007, 0.3331, 0.0543], ["N", 0.0, 0.5, 0.0689], ["N", 0.1667, 0.8333, 0.0689], ["N", 0.0, 0.0, 0.0689], ["N", 0.1667, 0.3333, 0.0689], ["N", 0.3333, 0.6667, 0.0689], ["N", 0.3333, 0.1667, 0.0689], ["N", 0.5, 0.5, 0.0689], ["N", 0.6667, 0.8333, 0.0689], ["N", 0.5, 0.0, 0.0689], ["N", 0.6667, 0.3333, 0.0689], ["N", 0.8333, 0.6667, 0.0689], ["N", 0.8333, 0.1667, 0.0689], ["Ga", 0.0, 0.5, 0.1105], ["Ga", 0.1667, 0.8333, 0.1105], ["Ga", 0.0, 0.0, 0.1105], ["Ga", 0.1667, 0.3333, 0.1105], ["Ga", 0.3333, 0.6667, 0.1105], ["Ga", 0.3333, 0.1667, 0.1105], ["Ga", 0.5, 0.5, 0.1105], ["Ga", 0.6667, 0.8333, 0.1105], ["Ga", 0.5, 0.0, 0.1105], ["Ga", 0.6667, 0.3333, 0.1105], ["Ga", 0.8333, 0.6667, 0.1105], ["Ga", 0.8333, 0.1667, 0.1105], ["N", 0.1667, 0.6667, 0.1242], ["N", 0.3333, 1.0, 0.1242], ["N", 0.1667, 0.1667, 0.1242], ["N", 0.3333, 0.5, 0.1242], ["N", 0.5, 0.8333, 0.1242], ["N", 0.5, 0.3333, 0.1242], ["N", 0.6667, 0.6667, 0.1242], ["N", 0.8333, 1.0, 0.1242], ["N", 0.6667, 0.1667, 0.1242], ["N", 0.8333, 0.5, 0.1242], ["N", 0.0, 0.8333, 0.1242], ["N", 1.0, 0.3333, 0.1242], ["Ga", 0.1667, 0.6667, 0.1658], ["Ga", 0.3333, 1.0, 0.1658], ["Ga", 0.1667, 0.1667, 0.1658], ["Ga", 0.3333, 0.5, 0.1658], ["Ga", 0.5, 0.8333, 0.1658], ["Ga", 0.5, 0.3333, 0.1658], ["Ga", 0.6667, 0.6667, 0.1658], ["Ga", 0.8333, 1.0, 0.1658], ["Ga", 0.6667, 0.1667, 0.1658], ["Ga", 0.8333, 0.5, 0.1658], ["Ga", 0.0, 0.8333, 0.1658], ["Ga", 1.0, 0.3333, 0.1658], ["N", 0.0, 0.5, 0.1794], ["N", 0.1667, 0.8333, 0.1794], ["N", 0.0, 0.0, 0.1794], ["N", 0.1667, 0.3333, 0.1794], ["N", 0.3333, 0.6667, 0.1794], ["N", 0.3333, 0.1667, 0.1794], ["N", 0.5, 0.5, 0.1794], ["N", 0.6667, 0.8333, 0.1794], ["N", 0.5, 0.0, 0.1794], ["N", 0.6667, 0.3333, 0.1794], ["N", 0.8333, 0.6667, 0.1794], ["N", 0.8333, 0.1667, 0.1794], ["Ga", 0.0, 0.5, 0.2211], ["Ga", 0.1667, 0.8333, 0.2211], ["Ga", 0.0, 0.0, 0.2211], ["Ga", 0.1667, 0.3333, 0.2211], ["Ga", 0.3333, 0.6667, 0.2211], ["Ga", 0.3333, 0.1667, 0.2211], ["Ga", 0.5, 0.5, 0.2211], ["Ga", 0.6667, 0.8333, 0.2211], ["Ga", 0.5, 0.0, 0.2211], ["Ga", 0.6667, 0.3333, 0.2211], ["Ga", 0.8333, 0.6667, 0.2211], ["Ga", 0.8333, 0.1667, 0.2211], ["N", 0.1667, 0.6667, 0.2347], ["N", 0.3333, 1.0, 0.2347], ["N", 0.1667, 0.1667, 0.2347], ["N", 0.3333, 0.5, 0.2347], ["N", 0.5, 0.8333, 0.2347], ["N", 0.5, 0.3333, 0.2347], ["N", 0.6667, 0.6667, 0.2347], ["N", 0.8333, 1.0, 0.2347], ["N", 0.6667, 0.1667, 0.2347], ["N", 0.8333, 0.5, 0.2347], ["N", 0.0, 0.8333, 0.2347], ["N", 1.0, 0.3333, 0.2347], ["H", 0.3333, 1.0, 0.2564], ["H", 0.1667, 0.1667, 0.2564], ["H", 0.3333, 0.5, 0.2564], ["H", 0.5, 0.8333, 0.2564], ["H", 0.6667, 0.6667, 0.2564], ["H", 0.6667, 0.1667, 0.2564], ["H", 0.8333, 0.5, 0.2564], ["H", 0.0, 0.8333, 0.2564], ["H", 1.0, 0.3333, 0.2564], ["Ti", 0.8103, 0.4345, 0.6655], ["O", 0.9171, 0.045, 0.7335], ["O", 0.9558, 0.2263, 0.6893], ["O", 0.1008, 0.55, 0.7727], ["Ti", 0.6782, 0.0869, 0.6594], ["O", 0.1041, 0.0764, 0.8124], ["O", 0.8192, 0.2351, 0.7322], ["O", 0.1844, 0.674, 0.9191], ["O", 0.4774, 0.4669, 0.8774], ["O", 0.8811, 0.8085, 0.7261], ["O", 0.6255, 0.285, 0.9612], ["P", 0.4664, 0.4344, 0.7199], ["O", 0.5985, 0.8581, 0.742], ["O", 0.453, 0.1529, 0.7998], ["Ti", 0.759, 0.0467, 0.7456], ["O", 0.5025, 0.2334, 0.8568], ["P", 0.9718, 0.9467, 0.7418], ["O", 0.6475, 0.9776, 0.6916], ["Ti", 0.7745, 0.6501, 0.7055], ["O", 0.5029, 0.0221, 0.9607], ["O", 0.3872, 0.2127, 0.6369], ["O", 0.9467, 0.9116, 0.773], ["O", 0.3348, 0.3296, 0.8263], ["P", 0.3765, 0.9978, 0.7903], ["O", 0.4489, 0.6826, 0.88], ["P", 0.4935, 0.1505, 0.9506], ["O", 0.3783, 0.6638, 0.7725], ["O", 0.7849, 0.7851, 0.6773], ["O", 0.1942, 0.6937, 0.6763], ["O", 0.4651, 0.3787, 0.9323], ["Ti", 0.5074, 0.3721, 0.6547], ["O", 0.685, 0.8328, 0.6346], ["P", 0.6647, 0.3455, 0.8591], ["O", 0.1643, 0.8936, 0.6865], ["O", 0.815, 0.7085, 0.9604], ["Ti", 0.2251, 0.4824, 0.7605], ["O", 0.9629, 0.4474, 0.6371], ["O", 0.8367, 0.1627, 0.6359], ["O", 0.0306, 0.2053, 0.9211], ["Ti", 0.2175, 0.9063, 0.7275], ["O", 0.9462, 0.946, 0.6372], ["O", 0.3552, 0.4446, 0.7364], ["O", 0.9796, 0.2813, 0.8162], ["Ti", 0.162, 0.298, 0.8924], ["O", 0.405, 0.6804, 0.6863], ["O", 0.8533, 0.1421, 0.9593], ["Ti", 0.4825, 0.3188, 0.8188], ["O", 0.0402, 0.5337, 0.961], ["O", 0.8174, 0.4107, 0.7836], ["O", 0.1175, 0.277, 0.6325], ["Ti", 0.1341, 0.2482, 0.8214], ["O", 0.1603, 0.4581, 0.8775], ["P", 0.1726, 0.6698, 0.9514], ["O", 0.6511, 0.8351, 0.963], ["O", 0.7514, 0.029, 0.7804], ["Ti", 0.672, 0.4085, 0.7619], ["O", 0.6778, 0.3868, 0.6342], ["Ti", 0.1244, 0.7404, 0.8317], ["O", 0.0261, 0.0573, 0.963], ["P", 0.6678, 0.7848, 0.8246], ["O", 0.2308, 0.7297, 0.8606], ["O", 0.4852, 0.9563, 0.7827], ["O", 0.8051, 0.6853, 0.6322], ["O", 0.8497, 0.9566, 0.9248], ["Ti", 0.7282, 0.7739, 0.939], ["O", 0.0825, 0.3872, 0.7303], ["Ti", 0.9837, 0.6105, 0.7667], ["O", 0.1219, 0.0121, 0.7317], ["O", 0.6377, 0.7175, 0.7949], ["O", 0.6718, 0.4451, 0.8352], ["O", 0.0945, 0.7388, 0.7373], ["Ti", 0.2607, 0.633, 0.887], ["O", 0.524, 0.3457, 0.7336], ["P", 0.3751, 0.4359, 0.9451], ["O", 0.1974, 0.3656, 0.7863], ["O", 0.3042, 0.6727, 0.9634], ["O", 0.8069, 0.5567, 0.7415], ["O", 0.0062, 0.5456, 0.8309], ["O", 0.9315, 0.433, 0.6968], ["O", 0.1882, 0.4697, 0.6702], ["O", 0.6525, 0.6847, 0.903], ["P", 0.9489, 0.3219, 0.7133], ["O", 0.6941, 0.4862, 0.6822], ["P", 0.8071, 0.8135, 0.6456], ["O", 0.9521, 0.6584, 0.6758], ["P", 0.938, 0.0899, 0.9423], ["O", 0.8254, 0.8801, 0.8285], ["O", 0.6793, 0.3951, 0.8893], ["Ti", 0.986, 0.8928, 0.8121], ["O", 0.3593, 0.1401, 0.963], ["O", 0.2795, 0.9007, 0.8132], ["O", 0.5722, 0.4351, 0.787], ["O", 0.2629, 0.3319, 0.9659], ["P", 0.1034, 0.7643, 0.6682], ["P", 0.5473, 0.623, 0.8789], ["O", 0.5321, 0.0114, 0.6365], ["O", 0.0125, 0.7348, 0.7946], ["Ti", 0.0171, 0.3192, 0.654], ["Ti", 0.8915, 0.3753, 0.8189], ["O", 0.0915, 0.215, 0.8593], ["O", 0.5766, 0.8515, 0.8249], ["O", 0.3276, 0.6695, 0.6357], ["O", 0.2962, 0.9892, 0.7632], ["O", 0.1243, 0.7962, 0.6365], ["O", 0.7603, 0.2886, 0.8497], ["O", 0.5952, 0.5899, 0.718], ["O", 0.4187, 0.3766, 0.6898], ["O", 0.0391, 0.8296, 0.844], ["O", 0.3033, 0.4695, 0.9214], ["O", 0.2795, 0.2233, 0.8941], ["Ti", 0.4617, 0.2932, 0.8978], ["Ti", 0.5351, 0.8137, 0.7819], ["O", 0.7033, 0.2466, 0.674], ["O", 0.1643, 0.7978, 0.9619], ["O", 0.3836, 0.902, 0.7167], ["O", 0.4867, 0.559, 0.9633], ["Ti", 0.4985, 0.8418, 0.7092], ["P", 0.2802, 0.624, 0.666], ["O", 0.4952, 0.4987, 0.6347], ["O", 0.4837, 0.1539, 0.9182], ["O", 0.6281, 0.6747, 0.8493]]}, "definitions": "The barrier for holes is the channel's valence edge less the insulator's, and that for electrons is the insulator's conduction edge less the channel's. By our own rule, the glass's valence edge passes over one filled level for every 20 anions, which in oxides usually puts it 0.2 to 0.7 eV under the highest, and with nitrogen can put it further. Its conduction edge passes over up to as many empty levels that are spread over fewer than ten atoms.", "run_times": ["r²SCAN and HSE06 on the channel's crystal (4 atoms): 11 s on 16 vCPUs (Intel Xeon).", "melt, quench and vibrations of the glass with PET-MAD, 6 runs (112 atoms): 2,794 to 4,199 s each on 4 vCPUs (AMD EPYC).", "r²SCAN relaxation of the glass in the DFT code, 6 runs (112 atoms): 216 to 617 s each on 16 vCPUs (AMD EPYC, Intel Xeon).", "levels of the glass in the DFT code, once with HSE06 and twice with dielectric-dependent PBE0, 6 runs (112 atoms): 343 to 1,052 s each on 16 vCPUs (AMD EPYC, Intel Xeon).", "melt and quench of the insulator on the channel with PET-MAD, 10 runs (289 atoms): 825 to 2,296 s each on 16 vCPUs (AMD EPYC, Intel Xeon).", "r²SCAN relaxation of the stack in the DFT code, 10 runs (379 atoms): 388 to 949 s each on 16 vCPUs (AMD EPYC, Intel Xeon)."]}